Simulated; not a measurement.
{"formula": "C10H11CrNO2", "space_group": "P2_1/m", "property": "band gap", "method": {"name": "HSE06, without phonons or spin–orbit coupling, but for the values that name the coupling", "program": "dft", "known_error": "In our tests on crystals of molecules or rare-gas atoms, HSE06's gap was 2 to 4.6 eV narrower than our G₀W₀'s and 3.8 narrower than one measured band gap, though 0.3 above one edge of absorption."}, "notes": ["Coordinates of k are in the reciprocal axes of the conventional cell."], "values": {"band_gap_eV": 4.14, "gap_type": "direct", "valence_top_at": "Γ", "conduction_bottom_at": "Γ", "least_direct_gap_eV": 4.14, "band_gap_with_spin_orbit_eV": 4.14}, "structure": {"cell": {"a": 5.677, "b": 10.385, "c": 8.344, "beta": 96.22}, "sites": [["N", "2e", 0.1816, 0.25, 0.4103], ["H", "2e", 0.5696, 0.25, 0.7843], ["H", "4f", 0.1583, 0.5402, 0.1462], ["H", "4f", 0.189, 0.0488, 0.423], ["H", "4f", 0.1729, 0.1294, 0.611], ["H", "4f", 0.2784, 0.1211, 0.9656], ["H", "4f", 0.4432, 0.1266, 0.5215], ["Cr", "2e", 0.874, 0.25, 0.0913], ["C", "2e", 0.0556, 0.25, 0.2719], ["C", "2e", 0.7551, 0.25, 0.8296], ["C", "4f", 0.129, 0.1817, 0.9264], ["C", "4f", 0.1018, 0.6393, 0.1324], ["C", "4f", 0.2506, 0.1309, 0.4969], ["C", "4f", 0.3164, 0.6316, 0.8302], ["O", "4f", 0.4375, 0.5561, 0.7761]], "relaxed_in": "r²SCAN+rVV10", "starting_structure": "a measured one from the Crystallography Open Database"}, "ground_state": {"method": "r²SCAN+rVV10", "program": "dft", "energy_above_hull_meV_per_atom": 326, "band_gap_eV": 3.06, "magnetic_order": "none"}, "notes_on_the_results": {"notes": ["The valence bands are as high at a point near k = (0.19, 0, 0.02), to within 0.01 eV.", "Spin–orbit coupling doesn't change the gap in r²SCAN on this structure, and so is taken not to change HSE06's.", "The remaining notes are on the crystal's structure and ground state.", "Its volume ends 8% smaller than in the measured structure from which it began. The calculation leaves out thermal and zero-point expansion."]}, "run_times": {"this_property": ["HSE06 single point with band energies (50 atoms, 12 k-points, bands at 7 k-points): 21 s on 16 vCPUs (Intel Xeon).", "r²SCAN single point, 2 runs (50 atoms): 8 s (24 k-points) and 21 s (84 k-points) on 16 vCPUs (Intel Xeon).", "r²SCAN single point with band energies, 2 runs (50 atoms, 24 k-points): 9 s (bands at 15 k-points) and 15 s (bands at 75 k-points) on 16 vCPUs (AMD EPYC).", "r²SCAN+SOC single point with band energies (50 atoms, 24 k-points, with a search for the band edges over many further k-points): 21 s on 16 vCPUs (AMD EPYC).", "Together these used 25 vCPU-minutes.", "Of these, the runs added for a study of the band edges with spin–orbit coupling (methods run: r²SCAN, r²SCAN+SOC) used 20 vCPU-minutes.", "A calculation may also rest on runs that weren't added for it."]}}